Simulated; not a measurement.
{"formula": "Cs6H3IBr2", "space_group": "C2/m", "property": "orbital make-up of the electronic states", "method": {"name": "r²SCAN+rVV10, with Löwdin's projections of the states", "program": "our DFT code", "known_error": "In our tests on 61 crystals, our DFT code and VASP agreed within 0.05 eV on a centre and 1 point on a share nine times in ten, but another choice of orbitals often changes a share by 10 to 60% of itself, and typically moves a centre by 0.1 eV, or by 0.3 for an early metal's d and 0.7 for a metal's p."}, "notes": ["Our DFT code projects the states on free atoms' orbitals, made orthogonal by Löwdin's method, and our own script averages over energy, so counts and shares are approximate.", "A shell's centre is the mean energy of the middle 80% of its filled states, over all its element's atoms, and its marks are the means around their 10% and 90% points. Its count includes its share of the bonds, so a formally empty shell has one too.", "Energies are from the valence-band top, and states are counted down to −12 eV, or −17 for Cs 5p, I 5p and Br 4p. A shell may have gaps between its marks, so its centre is a mean and needn't be a level. Weight in a distant band can pull a mark far out, and the centre too.", "The shares of the highest filled and the lowest empty state are means over any states that are degenerate with them. Those within 0.3 eV can differ, since a flatter band nearby can outweigh that state.", "The empty d shell of Cs isn't projected on, so the other atoms' shares take in part of that weight.", "These states are calculated without spin–orbit coupling, which would split Br 4p, Cs 5p and I 5p.", "The remaining notes are on the crystal's structure and ground state.", "The gap in r²SCAN+rVV10 is typically 20 to 30% too narrow, by our tests."], "caution": "Some of these results are doubtful; see the notes after them.", "values": {"filled_shells": {"Cs 5p": {"electrons_per_atom": 6.0, "centre_eV": -8.01, "lower_mark_eV": -8.3, "upper_mark_eV": -7.8}, "H 1s": {"electrons_per_atom": 1.6, "centre_eV": -0.1, "lower_mark_eV": -0.4, "upper_mark_eV": 0.0}, "I 5p": {"electrons_per_atom": 5.7, "centre_eV": -1.52, "lower_mark_eV": -1.8, "upper_mark_eV": -1.3}, "Br 4p": {"electrons_per_atom": 5.8, "centre_eV": -1.97, "lower_mark_eV": -2.1, "upper_mark_eV": -1.8}}, "shares_within_0.3_eV_of_the_valence_band_top_percent": {"H 1s": 79, "I 5p": 2, "Br 4p": 1, "the rest": 18}, "shares_within_0.3_eV_of_the_conduction_band_bottom_percent": {"the rest": 99}, "shares_of_the_highest_filled_state_percent": {"H 1s": 84, "I 5p": 2, "Br 4p": 2, "the rest": 12}, "shares_of_the_lowest_empty_state_percent": {"the rest": 100}}, "structure": {"cell": {"a": 21.213, "b": 4.82, "c": 9.76, "beta": 104.16}, "sites": [["Cs", "4i", 0.1596, 0, 0.1006], ["Cs", "4i", 0.1794, 0, 0.5681], ["Cs", "4i", 0.4919, 0, 0.7851], ["H", "2a", 0, 0, 0], ["H", "4i", 0.3337, 0, 0.6705], ["I", "2c", 0, 0, 0.5], ["Br", "4i", 0.3334, 0, 0.1666]], "relaxed_in": "r²SCAN+rVV10", "starting_structure": "a calculated one from the Alexandria database"}, "ground_state": {"method": "r²SCAN+rVV10", "program": "our DFT code", "energy_above_hull_meV_per_atom": 49, "magnetic_order": "none"}, "notes_on_the_results": {"notes": ["The highest energy at which Cs 5p holds most of the states is −7.67 eV, and the next band begins 5.45 eV above that.", "The rest of the states lies in shells that aren't named, such as most elements' outer s, or in no orbital, as between the atoms. At the conduction-band bottom it is so large that the named shells are a poor description. Most metals' empty p shells aren't projected on, so their neighbours' counts and shares take in part of that weight."]}, "run_times": {"this_property": ["Our DFT code, r²SCAN+rVV10 single point with density of states (12 atoms, 108 k-points, 864-point k-mesh for the density of states): 84 s on 16 vCPUs (Intel Xeon)."]}}